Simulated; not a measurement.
{"formula": "Ba6RhPtAu", "space_group": "P-31c", "property": "plasma frequency and Fermi velocity", "method": {"name": "r²SCAN", "program": "The DFT code and BoltzTraP2 26.3.1", "known_error": "In our tests on 28 metals, its plasma frequencies missed the measured ones by 13% in the median and were mostly too high, most of all in the magnets Fe and FeSn, at 1.7 and 2.6 times the measured."}, "notes": ["BoltzTraP2 interpolated the bands from 4912 irreducible k-points. The sums over the Fermi surface are at 300 K, without spin–orbit coupling. The plasma frequency is Drude's, unscreened. All electrons are taken to have one mean free path λ, which isn't calculated. Correlations that make electrons heavier are left out."], "structure": {"cell": {"a": 7.824, "c": 15.088}, "sites": [["Ba", "12i", 0.007, 0.347, 0.1347], ["Rh", "2c", "1/3", "2/3", 0.25], ["Pt", "2d", "2/3", "1/3", 0.25], ["Au", "2b", 0, 0, 0]], "relaxed_in": "r²SCAN", "starting_structure": "a calculated one from the Alexandria database"}, "values": {"plasma_frequency_eV": 1.95, "rms_fermi_velocity_1e5_m_per_s": 3.29, "resistivity_times_mean_free_path_1e-16_ohm_m2": 46.3, "lowest_plasma_frequency_eV": 1.76, "highest_plasma_frequency_eV": 2.04, "resistivity_times_mean_free_path_along_best_axis_1e-16_ohm_m2": 44.2, "resistivity_times_mean_free_path_along_worst_axis_1e-16_ohm_m2": 51.2}, "ground_state": {"method": "r²SCAN", "program": "dft", "energy_above_hull_meV_per_atom": 10, "magnetic_order": "none"}, "notes_on_the_results": {"notes": ["The plasma frequency is 2.04 eV in the ab plane and 1.76 along c, with a root mean square of 1.95. On their own k-mesh, these sums have 0.60 states per eV and atom at the Fermi level.", "The resistivity times λ is 44.2 × 10⁻¹⁶ Ω m² in the ab plane and 51.2 along c, with a harmonic mean of 46.3."]}, "run_times": {"this_property": ["r²SCAN single point with band energies, 19 runs (18 atoms, 75 k-points): from 12 s (bands at 17 k-points) to 5.0 min (bands at 819 k-points) on 16 vCPUs, summing to 33 min.", "BoltzTraP2, band interpolation and Boltzmann transport, 6 runs (18 atoms, 9 bands): from 2 s (17 irreducible k-points) to 23 s (1,700 irreducible k-points) on 4 vCPUs (AMD EPYC), summing to 36 s.", "BoltzTraP2, band interpolation and Boltzmann transport (18 atoms, 9 bands, 4,912 irreducible k-points): 96 s on 32 vCPUs (AMD EPYC).", "Together these used 9.8 vCPU-hours."]}}